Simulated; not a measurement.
{"series": "Permittivity and gap: perovskite SrMO₃ with 1 Ca for M and 1 O vacancy in 8 formula units, in the lowest arrangement found, stress-free", "what_changes": "M", "about": "These values are gathered from the members' own records, and the series may have further members that aren't given here. A pair of members is compared in the methods that have both. The methods disagree on it if two put it in opposite orders, each by more than any stated margin, and it's otherwise too close to tell if one is within that margin. Signs are counted likewise. A percentage is null where the mean size is within the margin. Agreement between methods doesn't show that they're right.", "quantities": [{"quantity": "1000 over the mean static permittivity", "methods_and_checks": [{"for": ["Hf", "Zr"], "about": "DFT in VASP at 0 K, in small ordered cells, from structures that the learned potential PET-MAD proposed. Each functional has its own relaxations. A ferroelectric cell's permittivity is that of one frozen domain. So a dopant or strain that makes it more polar can lower it here, and yet raise it at room temperature, by bringing the Curie point nearer. No such permittivity has a check against measurements. Of the checks against measurements that bear on such cells, r²SCAN+rVV10 passed 2 and missed 1, as the members' records say. It missed the check of changes with doping and alloying. A doped cell is one arrangement in one shape of cell, either of which can decide the sign of a change."}, {"for": ["Ti"], "about": "DFT in VASP at 0 K, in small ordered cells, from structures that the learned potential PET-MAD proposed. Each functional has its own relaxations. A ferroelectric cell's permittivity is that of one frozen domain. So a dopant or strain that makes it more polar can lower it here, and yet raise it at room temperature, by bringing the Curie point nearer. No such permittivity has a check against measurements. Of the checks against measurements that bear on such cells, r²SCAN+rVV10 passed 2 and missed 3, as the members' records say. It missed the check of changes with doping and alloying. A doped cell is one arrangement in one shape of cell, either of which can decide the sign of a change. Undoped SrTiO₃ is slightly ferroelectric here in r²SCAN+rVV10 and PBEsol, but not in the LDA, so a change that undoes this can raise its permittivity. The real crystal isn't polar even when cold, because of its ions' quantum motion, which is left out here."}], "members": [{"member": "Hf", "note": "By formal charges, its ions' shifts give a polarisation in µC/cm² of 4.9 in r²SCAN+rVV10, 4.7 in PBEsol and 4.7 in the LDA. Its own record lists a doubt.", "r²SCAN+rVV10": 35.3, "PBEsol": 31.0, "LDA": 33.2}, {"member": "Ti", "note": "By formal charges, its ions' shifts give a polarisation in µC/cm² of 11.9 in r²SCAN+rVV10, 13.7 in PBEsol and 9.8 in the LDA. Its own record lists a doubt.", "r²SCAN+rVV10": 10.7, "PBEsol": 10.9, "LDA": 10.2}, {"member": "Zr", "note": "By formal charges, its ions' shifts give a polarisation in µC/cm² of 4.9 in r²SCAN+rVV10, 4.7 in PBEsol and 4.7 in the LDA. Its own record lists a doubt.", "r²SCAN+rVV10": 28.8, "PBEsol": 25.3, "LDA": 27.9}], "agreement": {"margin": 0.5, "all methods": {"on_each_member's_sign": {"agree": 3, "disagree": 0}, "on_each_pair's_order": {"agree": 3, "disagree": 0}}, "PBEsol against r²SCAN+rVV10": {"on_each_member's_sign": {"agree": 3, "disagree": 0}, "on_each_pair's_order": {"agree": 3, "disagree": 0}, "mean_difference": -2.53, "mean_absolute_difference_as_percent_of_the_mean_size": 10.7, "mean_absolute_difference_in_changes_between_members_as_percent_of_their_mean_size": 18.3}, "LDA against r²SCAN+rVV10": {"on_each_member's_sign": {"agree": 3, "disagree": 0}, "on_each_pair's_order": {"agree": 3, "disagree": 0}, "mean_difference": -1.17, "mean_absolute_difference_as_percent_of_the_mean_size": 4.7, "mean_absolute_difference_in_changes_between_members_as_percent_of_their_mean_size": 6.5}}}, {"quantity": "the permittivity between fields of ±1 MV/cm along the most polarisable axis", "methods_and_checks": [{"for": ["Hf", "Zr"], "about": "DFT in VASP at 0 K, in small ordered cells, from structures that the learned potential PET-MAD proposed. Each functional has its own relaxations. For such cells it has no check against measurements. A doped cell is one arrangement in one shape of cell, either of which can decide the sign of a change."}, {"for": ["Ti"], "about": "DFT in VASP at 0 K, in small ordered cells, from structures that the learned potential PET-MAD proposed. Each functional has its own relaxations. Of the checks against measurements that bear on such cells, r²SCAN+rVV10 passed none and missed 1, as the members' records say. A doped cell is one arrangement in one shape of cell, either of which can decide the sign of a change."}], "members": [{"member": "Hf", "note": "Its own record lists a doubt.", "r²SCAN+rVV10": 30.2, "PBEsol": 35.0, "LDA": 33.4}, {"member": "Ti", "note": "The field switches it in every functional. Its own record lists a doubt.", "r²SCAN+rVV10": 204.0, "PBEsol": 215.0, "LDA": 181.0}, {"member": "Zr", "note": "Its own record lists a doubt.", "r²SCAN+rVV10": 37.3, "PBEsol": 43.4, "LDA": 40.3}], "agreement": {"margin": 5.4, "all methods": {"on_each_member's_sign": {"agree": 3, "disagree": 0}, "on_each_pair's_order": {"agree": 3, "disagree": 0}}, "PBEsol against r²SCAN+rVV10": {"on_each_member's_sign": {"agree": 3, "disagree": 0}, "on_each_pair's_order": {"agree": 3, "disagree": 0}, "mean_difference": 7.3, "mean_absolute_difference_as_percent_of_the_mean_size": 8.1, "mean_absolute_difference_in_changes_between_members_as_percent_of_their_mean_size": 3.6}, "LDA against r²SCAN+rVV10": {"on_each_member's_sign": {"agree": 3, "disagree": 0}, "on_each_pair's_order": {"agree": 3, "disagree": 0}, "mean_difference": -5.6, "mean_absolute_difference_as_percent_of_the_mean_size": 10.8, "mean_absolute_difference_in_changes_between_members_as_percent_of_their_mean_size": 15.1}}}, {"quantity": "the gap, in eV", "methods_and_checks": ["DFT in VASP at 0 K, in small ordered cells, from structures that the learned potential PET-MAD proposed. Each functional has its own relaxations, but for the hybrids and any G₀W₀, which are on the r²SCAN+rVV10 structures. Of the checks against measurements that bear on such cells, HSE06 passed 1 and missed none, as the members' records say. A doped cell is one arrangement in one shape of cell, either of which can decide the sign of a change."], "members": [{"member": "Hf", "note": "Its own record lists a doubt.", "r²SCAN+rVV10": 2.98, "PBEsol": 2.71, "LDA": 2.66, "HSE06": 4.16, "dielectric-dependent hybrid": 4.74}, {"member": "Ti", "note": "Its own record lists a doubt.", "r²SCAN+rVV10": 2.41, "PBEsol": 2.09, "LDA": 1.95, "HSE06": 3.56, "dielectric-dependent hybrid": 3.7}, {"member": "Zr", "note": "Its own record lists a doubt.", "r²SCAN+rVV10": 3.06, "PBEsol": 2.81, "LDA": 2.74, "HSE06": 4.25, "dielectric-dependent hybrid": 4.75}], "agreement": {"margin": 0.02, "all methods": {"on_each_member's_sign": {"agree": 3, "disagree": 0}, "on_each_pair's_order": {"agree": 2, "disagree": 0, "too_close_to_tell": 1}}, "PBEsol against r²SCAN+rVV10": {"on_each_member's_sign": {"agree": 3, "disagree": 0}, "on_each_pair's_order": {"agree": 3, "disagree": 0}, "mean_difference": -0.28, "mean_absolute_difference_as_percent_of_the_mean_size": 9.9, "mean_absolute_difference_in_changes_between_members_as_percent_of_their_mean_size": 10.8}, "LDA against r²SCAN+rVV10": {"on_each_member's_sign": {"agree": 3, "disagree": 0}, "on_each_pair's_order": {"agree": 3, "disagree": 0}, "mean_difference": -0.367, "mean_absolute_difference_as_percent_of_the_mean_size": 13.0, "mean_absolute_difference_in_changes_between_members_as_percent_of_their_mean_size": 21.5}, "HSE06 against r²SCAN+rVV10": {"on_each_member's_sign": {"agree": 3, "disagree": 0}, "on_each_pair's_order": {"agree": 3, "disagree": 0}, "mean_difference": 1.17, "mean_absolute_difference_as_percent_of_the_mean_size": 41.7, "mean_absolute_difference_in_changes_between_members_as_percent_of_their_mean_size": 6.2}, "dielectric-dependent hybrid against r²SCAN+rVV10": {"on_each_member's_sign": {"agree": 3, "disagree": 0}, "on_each_pair's_order": {"agree": 2, "disagree": 0, "too_close_to_tell": 1}, "mean_difference": 1.58, "mean_absolute_difference_as_percent_of_the_mean_size": 56.1, "mean_absolute_difference_in_changes_between_members_as_percent_of_their_mean_size": 72.3}}}]}